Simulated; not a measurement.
{"formula": "Sr2AuIn", "space_group": "P2_1/m", "property": "electric field gradients and quadrupole couplings", "method": {"name": "r²SCAN", "program": "dft", "known_error": "These runs use's own PAW data, which differ from the ground state's."}, "notes": ["The gradients are for atoms at rest. Vzz is the tensor's principal value of largest size. A coupling is the size of eQVzz/h, for the isotope's tabulated quadrupole moment Q (Stone, IAEA, INDC(NDS)-0833, 2021). A site's number counts its element's sites in the structure's order.", "Spin–orbit coupling is left out, which can move the gradients at and beside Au and In. In our tests it moved some heavy elements' by next to nothing, and Bi's in Bi₂Se₃ by over half."], "caution": "Some of these results are doubtful; see the notes after them.", "values": {"sites": {"Sr1": {"Vzz_1e21_V_per_m2": -2.47, "asymmetry": 0.73, "isotope": "87Sr", "quadrupole_coupling_size_MHz": 18.2, "highest_NQR_line_MHz": 2.9}, "Sr2": {"Vzz_1e21_V_per_m2": 2.54, "asymmetry": 0.58, "isotope": "87Sr", "quadrupole_coupling_size_MHz": 18.7, "highest_NQR_line_MHz": 3.04}, "Au": {"Vzz_1e21_V_per_m2": 20.0, "asymmetry": 0.72, "Vzz_axis": "at 88° to its shortest bond (to In)", "isotope": "197Au", "quadrupole_coupling_size_MHz": 265, "highest_NQR_line_MHz": 143}, "In": {"Vzz_1e21_V_per_m2": -10.1, "asymmetry": 0.17, "isotope": "115In", "quadrupole_coupling_size_MHz": 189, "highest_NQR_line_MHz": 31.5}}}, "structure": {"cell": {"a": 6.435, "b": 4.601, "c": 9.352, "beta": 107.3}, "sites": [["Sr", "2e", 0.1978, 0.25, 0.417], ["Sr", "2e", 0.7272, 0.25, 0.9389], ["Au", "2e", 0.1492, 0.25, 0.787], ["In", "2e", 0.6414, 0.25, 0.2856]], "relaxed_in": "r²SCAN", "starting_structure": "a calculated one from the Alexandria database"}, "ground_state": {"method": "r²SCAN", "program": "dft", "energy_above_hull_meV_per_atom": 68, "magnetic_order": "none"}, "notes_on_the_results": {"notes": ["By Löwdin's projections in the DFT code, Au's d orbitals hold 9.68 electrons, and dxy + dx²−y² − (dxz + dyz)/2 − dz² is −0.04, with z along the axis of Vzz. These counts move charge from anions to cations, so they compare only between sites with like neighbours, and to about 0.03 electron. A positive imbalance makes Vzz more positive, but uneven p orbitals, which aren't counted, often outweigh it.", "The gradient at Au is less sure than the known error says. Those of linear gold(I) were 11 to 38% too small, and those of square-planar gold(III) up to 1.9 mm/s off, most of all where the measured one is near zero.", "At Sr1, Sr2 and In, a coarser mesh of k-points may change the gradient by up to a quarter, or by 0.04 × 10²¹ V/m² where it is small."]}, "run_times": {"this_property": ["r²SCAN single point with electric field gradients (8 atoms, 1,512 k-points): 40 s on 16 vCPUs (Intel Xeon).", "r²SCAN single point with electric field gradients on a coarser k-mesh as a check (8 atoms, 700 k-points): 2.5 min on 4 vCPUs (Intel Xeon).", "r²SCAN single point (8 atoms, 336 k-points): 21 s on 16 vCPUs (Intel Xeon).", "Together these used 26 vCPU-minutes."]}}